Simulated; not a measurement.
{"formula": "ThMo2Si2C", "space_group": "P4/mmm", "property": "orbital make-up of the electronic states", "method": {"name": "r²SCAN, with Löwdin's projections of the states", "program": "our DFT code", "known_error": "In our tests on 61 crystals, our DFT code and VASP agreed within 0.05 eV on a centre and 1 point on a share nine times in ten, but another choice of orbitals often changes a share by 10 to 60% of itself, and typically moves a centre by 0.1 eV, or by 0.3 for an early metal's d and 0.7 for a metal's p."}, "notes": ["Our DFT code projects the states on free atoms' orbitals, made orthogonal by Löwdin's method, and our own script averages over energy, so counts and shares are approximate.", "A shell's centre is the mean energy of the middle 80% of its filled states, over all its element's atoms, and its marks are the means around their 10% and 90% points. Its count includes its share of the bonds, so a formally empty shell has one too.", "Energies are from the Fermi level, and states are counted down to −12 eV, or −17 for Th 6d, Mo 4d, Si 3p and C 2p. A shell may have gaps between its marks, so its centre is a mean and needn't be a level. Weight in a distant band can pull a mark far out, and the centre too.", "Densities of states are of both spins, and are converged to about 5%, except beside narrow peaks and in dips. Those at the Fermi level are averaged over about 0.1 eV, so beside a steep edge they take in its tail.", "The rest of the states lies in shells that aren't named, such as most elements' outer s, or in no orbital, as between the atoms. Most metals' empty p shells aren't projected on, so their neighbours' counts and shares take in part of that weight.", "The d shell of Th is wide enough to take in part of the neighbours' states, so its weight in the filled states and at the Fermi level can be too high.", "The f shell of Th is empty in the free atom, so its count is mixed in from other states, and its weight in the filled states and at the Fermi level depends much on the projection.", "These states are calculated without spin–orbit coupling, which would split Th 5f and Th 6d."], "structure": {"cell": {"a": 4.233, "c": 5.36}, "sites": [["Th", "1a", 0, 0, 0], ["Mo", "2e", 0, 0.5, 0.5], ["Si", "2h", 0.5, 0.5, 0.2212], ["C", "1b", 0, 0, 0.5]], "relaxed_in": "r²SCAN", "starting_structure": "a calculated one, made by putting other elements into a structure from the Materials Project or the Crystallography Open Database and relaxing it with the learned potential PET-OMat"}, "values": {"filled_shells": {"Th 6d": {"electrons_per_atom": 2.6, "centre_eV": null, "lower_mark_eV": null, "upper_mark_eV": -0.9}, "Th 5f": {"electrons_per_atom": 0.7, "centre_eV": -1.85, "lower_mark_eV": -5.5, "upper_mark_eV": -0.3}, "Mo 4d": {"electrons_per_atom": 5.3, "centre_eV": -3.13, "lower_mark_eV": -7.1, "upper_mark_eV": -0.7}, "Si 3p": {"electrons_per_atom": 2.7, "centre_eV": -3.73, "lower_mark_eV": -7.0, "upper_mark_eV": -1.6}, "C 2p": {"electrons_per_atom": 3.1, "centre_eV": -4.39, "lower_mark_eV": -6.1, "upper_mark_eV": -2.0}}, "states_at_the_fermi_level_per_eV_per_atom": 0.41, "mean_states_per_eV_per_atom_in_ranges_from_the_fermi_level": {"−1.5 to 0 eV": 0.48, "−0.3 to 0 eV": 0.36, "0 to 0.3 eV": 0.62, "0 to 1.5 eV": 0.63}, "shares_at_the_fermi_level_percent": {"Mo 4d": 59, "Th 6d": 12, "Si 3p": 11, "Th 5f": 8, "C 2p": 5, "the rest": 4}, "states_at_the_fermi_level_per_eV_per_atom_of_its_element": {"Th 6d": 0.31, "Th 5f": 0.21, "Mo 4d": 0.73, "Si 3p": 0.14, "C 2p": 0.12}}, "ground_state": {"method": "r²SCAN", "program": "our DFT code", "energy_above_hull_meV_per_atom": 0, "magnetic_order": "none"}, "notes_on_the_results": {"notes": ["Part of Th 6d lies far down, among the s bands, which pull its lower mark down to −9.1 eV, and can pull its centre too, which comes out at −3.65 eV, so neither is given as a value.", "Within 1.5 eV of the Fermi level the density of states, per eV and atom and averaged over about 0.1 eV, is highest (0.94) at +0.35 eV. It stays above half of that from +0.03 to +0.78 eV. Within 1.5 eV of the Fermi level it is lowest (0.35) at −0.10 eV."]}, "run_times": {"this_property": ["Our DFT code, r²SCAN single point with density of states (6 atoms, 567 k-points, 3,072-point k-mesh for the density of states): 35 s on 4 vCPUs (Intel Xeon)."]}}